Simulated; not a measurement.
{"formula": "Sc2Ni3Si5", "space_group": "Cmc2_1", "property": "relaxed structure and formation energy", "method": {"name": "r²SCAN", "program": "dft", "known_error": "On alloys and other crystals with few anions or none in our tests, it missed measured formation enthalpies by 0.05 eV per atom and volumes by 1.5% on average. Its competing phases and elements may have used any of our builds. Put on one zero, their energies agreed within 0.13 meV per atom in nine of ten, but about one magnetic run in fifty ended in another state."}, "notes": ["A learned potential took the relaxation's first steps, and DFT finished it. No distortion of lower symmetry was looked for, except any that an order of spins or orbitals brings, so the crystal may be unstable against one.", "The hull is built from a list of measured and predicted phases of these elements, in the same method. Most of those were relaxed by a learned potential and then loosely by DFT, which in a few left the potential's cell as it was.", "In our tests the cohesive energies of 22 transition metals missed by 0.4 eV per atom on average, and a compound carries its elements' errors in proportion.", "The states at the Fermi level are averaged over about 0.1 eV.", "A label such as Sc1 counts that element's sites, in the structure's order.", "The formation energy is relative to hcp Sc (ferromagnetic in r²SCAN, unlike the real metal; the moments lower that metal by about 40 meV per Sc atom), ferromagnetic fcc Ni and diamond Si."], "values": {"formation_energy_eV_per_atom": -0.662, "energy_above_hull_meV_per_atom": 67, "cohesive_energy_eV_per_atom": 5.2, "band_gap_eV": 0.0, "states_at_fermi_level_per_eV_per_atom": 0.26, "unenhanced_sommerfeld_coefficient_mJ_per_K2_per_mol_of_atoms": 0.61, "density_g_per_cm3": 4.93, "volume_Å3_per_atom": 13.68, "magnetic_order": "none", "dimensions_of_bonding": 3, "is_polar": true, "nearest_neighbours_Å": {"Ni–Si": 2.23, "Sc–Ni": 2.53, "Sc–Si": 2.71}, "neighbours": {"Sc1": "6 Ni at 2.53 to 3.29 Å, 8 Si at 2.73 to 2.96 Å and 2 Sc at 3.31 Å", "Sc2": "9 Si at 2.71 to 2.96 Å and 6 Ni at 2.89 to 3.11 Å", "Ni1": "6 Si at 2.24 to 2.46 Å and 3 Sc (1 at 2.53 and 2 at 2.89 Å)", "Ni2": "7 Si at 2.30 to 2.42 Å and 3 Sc (2 at 3.03 and 1 at 3.11 Å)", "Ni3": "5 Si at 2.23 to 2.46 Å and 5 Sc (2 at 2.69, 2 at 2.94 and 1 at 3.02 Å)", "Si1": "3 Ni (2 at 2.23 and 1 at 2.32 Å), 4 Sc (2 at 2.71, 1 at 2.78 and 1 at 2.86 Å) and 3 Si (2 at 2.84 and 1 at 2.85 Å)", "Si2": "4 Ni (1 at 2.24, 2 at 2.39 and 1 at 2.42 Å), 3 Si (1 at 2.60 and 2 at 2.68 Å) and 3 Sc (2 at 2.90 and 1 at 2.94 Å) [2 more Si at 2.92 Å]", "Si3": "3 Ni (2 at 2.30 and 1 at 2.36 Å), 4 Si (1 at 2.60, 2 at 2.68 and 1 at 2.85 Å) and 3 Sc (2 at 2.73 and 1 at 2.89 Å)", "Si4": "4 Ni (1 at 2.36, 1 at 2.40 and 2 at 2.46 Å), 1 Si at 2.52 Å and 2 Sc at 2.90 Å", "Si5": "4 Ni (2 at 2.37, 1 at 2.42 and 1 at 2.46 Å), 3 Si (1 at 2.52 and 2 at 2.84 Å) and 5 Sc (2 at 2.73 and 3 at 2.96 Å)"}, "shortest_distances_of_other_pairs_Å": {"Ni–Ni": 3.7}, "lowest_mixture_of_other_formulas": [{"formula": "ScNiSi3", "space_group": "Cmmm", "share_of_atoms": 0.5, "formation_energy_eV_per_atom": -0.639, "structure_is_from": "the Materials Project"}, {"formula": "ScNi2Si2", "space_group": "I4/mmm", "share_of_atoms": 0.5, "formation_energy_eV_per_atom": -0.806, "structure_is_from": "the Materials Project"}], "energy_above_that_mixture_meV_per_atom": 61}, "structure": {"cell": {"a": 3.862, "b": 22.461, "c": 6.307}, "sites": [["Sc", "4a", 0, 0.0227, 0], ["Sc", "4a", 0, 0.3263, 0.0092], ["Ni", "4a", 0, 0.1078, 0.263], ["Ni", "4a", 0, 0.2773, 0.4706], ["Ni", "4a", 0, 0.4467, 0.2237], ["Si", "4a", 0, 0.0957, 0.6289], ["Si", "4a", 0, 0.2051, 0.185], ["Si", "4a", 0, 0.2158, 0.7747], ["Si", "4a", 0, 0.3812, 0.5235], ["Si", "4a", 0, 0.4491, 0.8408]], "relaxed_in": "r²SCAN", "before_relaxation": {"source": "a calculated one from the Alexandria database", "space_group": "Cmc2_1", "cell": {"a": 3.915, "b": 22.557, "c": 6.312}, "sites": [["Sc", "4a", 0, 0.0218, 0], ["Sc", "4a", 0, 0.3259, 0.0043], ["Ni", "4a", 0, 0.1075, 0.2641], ["Ni", "4a", 0, 0.2775, 0.4738], ["Ni", "4a", 0, 0.4465, 0.2197], ["Si", "4a", 0, 0.0972, 0.6347], ["Si", "4a", 0, 0.2054, 0.188], ["Si", "4a", 0, 0.2134, 0.7764], ["Si", "4a", 0, 0.382, 0.5194], ["Si", "4a", 0, 0.4499, 0.8359]]}}, "notes_on_the_results": {"notes": ["The crystal lies 67 meV per atom above another structure of this formula, one built by analogy with a form of Sc₂Co₃Si₅, in space group Ibam. That structure has a formation energy of −0.729 eV per atom and 13.9 Å³ per atom, and is listed with 20 atoms in its primitive cell. On its own mesh of k-points, that structure's gap is zero in r²SCAN.", "No lower state came from starting with parallel or opposed spins.", "It has no gap, as the valence and conduction bands overlap, by at least 0.41 eV."]}, "run_times": {"relaxation_and_ground_state": ["The learned potential PET-OMat, first guess at the structure, which DFT may not use (20 atoms): 12 s on 4 vCPUs (AMD EPYC).", "r²SCAN single point, 3 runs (20 atoms): from 33 s (120 k-points, light settings) to 58 s (36 k-points, spin-polarised) on 4 vCPUs (Intel Xeon), summing to 2.2 min.", "r²SCAN single point, 10 runs: from 12 s (20 atoms, 192 k-points, light settings) to 99 s (40 atoms, 96 k-points, spin-polarised, light settings) on 16 vCPUs (Intel Xeon), summing to 8.5 min.", "r²SCAN relaxation (20 atoms, 144 k-points, 6 steps): 60 s on 16 vCPUs (Intel Xeon).", "r²SCAN single point with band energies, 4 runs (20 atoms, 160 k-points): from 16 s (bands at 38 k-points) to 98 s (bands at 493 k-points) on 16 vCPUs (Intel Xeon), summing to 3.3 min.", "Together these used 3.6 vCPU-hours."]}}